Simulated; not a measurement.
{"formula": "Rb2Sr2TeO6", "space_group": "C2/m", "property": "effective masses", "method": {"name": "r²SCAN without spin–orbit coupling or phonons, as the bare bands' conductivity masses, averaged over each edge's carriers at 300 K", "program": "The DFT code and BoltzTraP2 26.3.1", "known_error": "We have no test on bands as narrow as its holes', whose masses depend strongly on the functional, and whose real carriers often hop as small polarons, while in our tests the electrons' masses of 12 semiconductors were 8% off HSE06's."}, "notes": ["A carrier's mass is the harmonic mean over directions.", "The distance to the next band is the least at one k-point, among the states within 0.1 eV of the edge.", "Coordinates of k are in the reciprocal axes of the conventional cell.", "The remaining notes are on the crystal's structure and ground state.", "The gap in r²SCAN is typically 20 to 30% too narrow, by our tests."], "values": {"electron_mass_mₑ": 0.5, "electron_masses_by_direction_mₑ": {"at 15° from [101]": 0.46, "along b": 0.5, "at 9° from [10−1]": 0.56}, "electron_density_of_states_mass_mₑ": 0.49, "effective_density_of_conduction_states_at_300_K_per_cm3": 8.7e+18, "conduction_bottom_at": "Γ", "distance_to_the_next_conduction_band_eV": 2.66, "hole_mass_mₑ": 5.2, "hole_masses_by_direction_mₑ": {"along b": 3.3, "at 7° from a": 5.2, "at 7° from the normal to the ab plane": 13}, "hole_density_of_states_mass_mₑ": 5.9, "effective_density_of_valence_states_at_300_K_per_cm3": 3.6e+20, "valence_top_at": "zone-boundary point k = (0, 1, 0)", "distance_to_the_next_valence_band_eV": 0.11}, "structure": {"cell": {"a": 6.201, "b": 10.369, "c": 6.824, "beta": 106.58}, "sites": [["Rb", "4g", 0, 0.1692, 0], ["Sr", "4h", 0, 0.3373, 0.5], ["Te", "2c", 0, 0, 0.5], ["O", "4i", 0.2041, 0, 0.3275], ["O", "8j", 0.1854, 0.1363, 0.666]], "relaxed_in": "r²SCAN", "starting_structure": "a calculated one from the Alexandria database"}, "ground_state": {"method": "r²SCAN", "program": "dft", "energy_above_hull_meV_per_atom": 43, "magnetic_order": "none"}, "run_times": {"this_property": ["r²SCAN single point with band energies, 5 runs (11 atoms, 48 k-points): from 8 s (bands at 142 k-points) to 14 s (bands at 320 k-points) on 16 vCPUs (Intel Xeon), summing to 60 s.", "BoltzTraP2, band interpolation and Boltzmann transport (11 atoms, 4 bands, 482 irreducible k-points): 6 s on 4 vCPUs (AMD EPYC).", "Together these used 16 vCPU-minutes."]}}